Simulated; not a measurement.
{"formula": "WMo", "space_group": "Cmmm", "property": "surface energy and work function", "of": {"face": "(1 1 0)", "terminations": ["Mo, with W at 1.29 Å beneath it as cut", "W, with Mo at 1.29 Å beneath it as cut"]}, "method": {"name": "r²SCAN on a slab", "program": "dft", "known_error": "In our r²SCAN tests, work functions were 0.2 eV too low on average and up to 0.7 (37 faces of 16 crystals), and five elements' mean surface energies within 21% of measurement; compounds' are untested."}, "notes": ["The surface stress is rough: in our test on one face of a metal, it went from 0.8 to 1.9 N/m with the mesh and the thickness.", "The slab's two sides differ, so its energy and stress are their means, and any pair of numbers is in the order of the terminations.", "The slab is bare and stoichiometric. A learned potential (PET-OMat) chose its cut and starting positions, from which r²SCAN relaxed it, with its middle held. A reconstruction may have been missed, and no other thickness was tried.", "The values leave out spin–orbit coupling."], "structure": {"cell": {"a": 3.159, "b": 4.471, "c": 4.468}, "sites": [["W", "2a", 0, 0, 0], ["Mo", "2c", 0.5, 0, 0.5]], "relaxed_in": "r²SCAN", "starting_structure": "a calculated one from the Materials Project", "slab": {"atoms": 12, "thickness_A": 15.5, "surface_cell": {"a": 2.74, "b": 4.47, "gamma": 90.0}}}, "values": {"mean_surface_energy_J_per_m2": 3.44, "work_function_eV": [4.07, 4.33], "mean_tensile_surface_stress_averaged_over_directions_N_per_m": 3.1, "outer_atoms_move_out_from_slab_middle_A": [{"Mo": -0.17}, {"W": -0.17}]}, "ground_state": {"method": "r²SCAN", "program": "dft", "energy_above_hull_meV_per_atom": 7, "magnetic_order": "none"}, "notes_on_the_results": {"notes": ["The cut breaks 32.7 W–Mo (2.74 to 3.16 Å), 16.4 Mo–Mo (2.74 to 3.16 Å) and 16.4 W–W (2.74 to 3.16 Å) bonds per nm², for the two new faces together.", "The remaining notes are on the crystal's structure and ground state.", "The crystal lies 7 meV per atom above another structure of this formula, one from OQMD in space group Pm-3m."]}, "run_times": {"this_property": ["The learned potential PET-OMat, first guess at the structure, which DFT may not use (2 atoms): 8 s on 4 vCPUs (Intel Xeon).", "The learned potential PET-OMat, screening and relaxations of candidate slabs, 3 runs (at most 112 atoms): from 18 s (1 face) to 67 s (12 faces) on 16 vCPUs (AMD EPYC), summing to 1.9 min.", "r²SCAN relaxation in a fixed cell, 2 runs (cell with vacuum, 4 steps): 25 s (6 atoms, 196 k-points) and 39 s (14 atoms, 108 k-points) on 4 vCPUs (Intel Xeon).", "r²SCAN relaxation in a fixed cell (12 atoms, 126 k-points, cell with vacuum, 5 steps): 27 s on 16 vCPUs (AMD EPYC).", "r²SCAN single point, 5 runs: from 11 s (6 atoms, 400 k-points, cell with vacuum) to 64 s (14 atoms, 234 k-points, cell with vacuum) on 4 vCPUs, summing to 2.1 min.", "r²SCAN single point (12 atoms, 260 k-points, cell with vacuum): 27 s on 16 vCPUs (AMD EPYC).", "Together these used 58 vCPU-minutes.", "These runs were for 3 cuts of its faces together."]}}